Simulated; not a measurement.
{"formula": "MoP", "space_group": "I4_1md", "property": "surface energy and work function", "of": {"face": "(1 0 1)", "terminations": ["P, with Mo at 1.03 Å beneath it as cut", "P, with Mo at 0.52 Å beneath it as cut"]}, "method": {"name": "r²SCAN on a slab", "program": "dft", "known_error": "In our r²SCAN tests, work functions were 0.2 eV too low on average and up to 0.7 (37 faces of 16 crystals), and five elements' mean surface energies within 21% of measurement; compounds' are untested."}, "notes": ["The surface stress is rough: in our test on one face of a metal, it went from 0.8 to 1.9 N/m with the mesh and the thickness.", "The cut breaks 26.7 Mo–P (2.45 to 2.47 Å) and 16.0 Mo–Mo (3.21 to 3.23 Å) bonds per nm², for the two new faces together.", "The slab's two sides differ, so its energy and stress are their means, and any pair of numbers is in the order of the terminations.", "The slab is bare and stoichiometric. A learned potential (PET-OMat) chose its cut and starting positions, from which r²SCAN relaxed it, with its middle held. A reconstruction may have been missed, and no other thickness was tried."], "values": {"mean_surface_energy_J_per_m2": 2.3, "work_function_eV": [5.33, 5.04], "mean_tensile_surface_stress_averaged_over_directions_N_per_m": 2.4, "outer_atoms_move_out_from_slab_middle_A": [{"P": 0.0}, {"P": 0.1}]}, "structure": {"cell": {"a": 3.211, "c": 11.209}, "sites": [["Mo", "4a", 0, 0, 0], ["P", "4a", 0, 0, 0.4178]], "relaxed_in": "r²SCAN", "starting_structure": "a calculated one from the Alexandria database", "slab": {"atoms": 20, "thickness_A": 15.4, "surface_cell": {"a": 3.21, "b": 6.05, "gamma": 105.4}}}, "ground_state": {"method": "r²SCAN", "program": "dft", "energy_above_hull_meV_per_atom": 46, "magnetic_order": "none"}, "notes_on_the_results": {"notes": ["Another cut of this face gives 2.31 J/m², as the mean of its two sides.", "The remaining notes are on the crystal's structure and ground state.", "The crystal lies 46 meV per atom above another structure of this formula, a measured one (COD 1539074) in space group P-6m2."]}, "run_times": {"this_property": ["The learned potential PET-OMat, first guess at the structure, which DFT may not use (4 atoms): 11 s on 4 vCPUs (AMD EPYC).", "The learned potential PET-OMat, screening and relaxations of candidate slabs, 4 runs (at most 112 atoms): from 22 s (1 face) to 2.0 min (12 faces) on 16 vCPUs, summing to 3.7 min.", "r²SCAN relaxation in a fixed cell, 4 runs (cell with vacuum): from 15 s (12 atoms, 144 k-points, 5 steps) to 88 s (40 atoms, 36 k-points, 7 steps) on 16 vCPUs (AMD EPYC), summing to 3.1 min.", "r²SCAN single point, 5 runs: from 15 s (12 atoms, 289 k-points, cell with vacuum) to 70 s (40 atoms, 81 k-points, cell with vacuum) on 16 vCPUs (AMD EPYC), summing to 3.3 min.", "r²SCAN single point, 3 runs (4 atoms): from 37 s (3,468 k-points) to 68 s (3,672 k-points) on 4 vCPUs (AMD EPYC), summing to 2.9 min.", "Together these used 2.9 vCPU-hours.", "These runs were for 4 cuts of its faces together."]}}